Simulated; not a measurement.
{"formula": "Mg2IrAl3", "space_group": "R-3m", "property": "optical response and colour of a metal", "method": {"name": "r²SCAN", "program": "dft", "known_error": "In our tests on 21 metals, its reflectance near 633 nm missed the measured one by 4 percentage points in the median, but by 19 to 28 in copper, TiN and AuAl₂, and in an earlier test by 38 in VN."}, "notes": ["The spectrum is that of independent particles, without local fields or spin–orbit coupling. The free electrons' damping isn't calculated, but taken as 0.1 eV. The transitions between bands are smeared by 0.1 eV, and their lifetimes, which would smooth peaks and dips, are left out.", "A reflectance is a flat surface's at normal incidence, and the colour is that of its mirror reflection in daylight. They and ε are means over polarisations. The film is free-standing and has that mean ε, and the sunlight is AM1.5G. The sphere is far smaller than the wavelength, and a value for a range is a mean over photon energy.", "The lowest plasmon is taken as the first energy at which ε₁ rises through zero with an ε₂ under 2, or under 5 if that zero is sharp. The strongest peak of energy loss can lie far higher. Over 8 eV ε₁ often grazes zero, so the plasmon can be many eV wide, and another zero could have counted. Its energy hasn't been tested against measurement."], "structure": {"cell": {"a": 5.257, "c": 12.479}, "sites": [["Mg", "6c", 0, 0, 0.3712], ["Ir", "3a", 0, 0, 0], ["Al", "9d", 0.5, 0, 0.5]], "relaxed_in": "r²SCAN", "starting_structure": "a calculated one from the Alexandria database"}, "values": {"unscreened_plasma_energy_of_free_electrons_eV": 4.79, "least_unscreened_plasma_energy_over_polarisations_eV": 4.73, "polarisation_of_plasmon_and_onset": "none, as they are those of the mean ε", "lowest_plasmon_eV": 16.71, "interband_onset_eV": null, "reflectance_percent": {"450 nm": 55, "550 nm": 63, "633 nm": 64, "650 nm": 64}, "permittivity_at_633_nm": {"ε1": -7.3, "ε2": 27}, "interband_ε2": {"0.5 eV": 50, "0.75 eV": 30, "1 eV": 30, "1.25 eV": 33, "1.5 eV": 31, "2 eV": 26, "3 eV": 14, "5 eV": 7.5}, "plasmonic_quality_−ε1/ε2_at_633_nm": 0.27, "colour_CIELAB": {"L*": 83, "a*": 0, "b*": 6, "C*": 6}, "sunlight_absorbed_by_an_opaque_piece_percent": 37, "daylight_through_a_10_nm_film_percent": 20, "width_of_hyperbolic_range_eV": 0.0, "absorption_of_a_small_sphere_in_water_um2_per_um3": {"400 to 700 nm": 15, "700 to 1350 nm": 4.3}, "mean_interband_ε2_from_800_to_2500_nm": 32}, "ground_state": {"method": "r²SCAN", "program": "dft", "energy_above_hull_meV_per_atom": 54, "magnetic_order": "none"}, "notes_on_the_results": {"notes": ["The free electrons' plasma energy is 4.79 eV (4.7 across c and 4.9 along c). With the transitions between bands, the lowest plasmon lies at 16.71 eV, where the mean ε₁ rises through zero and ε₂, with the free electrons' part, is 0.37.", "The mean ε₂ of the transitions between bands is already over 1 at 0.3 eV, the lowest energy that is looked at, so no onset is given. A clear window, in which it stays under 1 just above the plasmon, is looked for only where the plasmon lies under 5 eV.", "At 633 nm, depending on the polarisation, it reflects 62% across c and 67% along c, a contrast of 4 points by the unrounded values.", "The absorption of a small sphere of it in water has no strong, clear peak between 0.5 and 5 eV, but rises to 68 μm² per μm³ by 5 eV. The sphere's plasmon needs ε₁ near −3.5 and a small ε₂.", "From 0.86 eV to 1.82 eV, ε₁ is negative for one polarisation and positive for another. But to count as hyperbolic it has to be larger in size than ε₂ in both, and no such range is 0.05 eV wide. Within that stretch it comes nearest at 0.95 eV, where ε is −14 + 36i across c and 9.7 + 24i along c.", "The remaining notes are on the crystal's structure and ground state.", "Another structure of this formula, one from Alexandria in space group P6_3/mmc, lies 42 meV per atom below the crystal."]}, "run_times": {"this_property": ["r²SCAN single point with independent-particle optics (6 atoms, 676 k-points, 338-point k-mesh for the optics, 61 bands, k·p interpolation between the k-points): 19 s on 4 vCPUs (AMD EPYC)."]}}